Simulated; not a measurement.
{"formula": "BaCo3(P2O7)2", "space_group": "P2_1/c", "property": "effective masses", "method": {"name": "r²SCAN+U without spin–orbit coupling or phonons, as the bare bands' conductivity masses, averaged over each edge's carriers at 300 K", "program": "The DFT code and BoltzTraP2 26.3.1"}, "notes": ["A carrier's mass is the harmonic mean over directions.", "The distance to the next band is the least at one k-point, among the states within 0.1 eV of the edge.", "The moments are held in their order, which a real crystal may have lost at 300 K. Another order, even of nearly the same energy, can halve or double a heavy mass.", "Values are capped at 50 mₑ. A heavier mass is only rough, and the interpolation's noise can make it far too light.", "These masses can depend strongly on the U, and with the same U two codes differed by a quarter in one of our tests. Real carriers in such a crystal may hop as small polarons, which are left out.", "Coordinates of k are in the reciprocal axes of the conventional cell.", "The remaining notes are on the crystal's structure and ground state.", "In our tests on oxides, the gap in r²SCAN with a U missed measured ones by 0.5 eV on average, and was about as often too wide as too narrow.", "r²SCAN+U can choose the wrong magnetic order, or give one to a crystal that really has none."], "caution": "Some of these results are doubtful; see the notes after them.", "structure": {"cell": {"a": 7.598, "b": 7.847, "c": 9.68, "beta": 112.83}, "sites": [["Ba", "2a", 0, 0, 0], ["Co", "2b", 0.5, 0, 0], ["Co", "4e", 0.3158, 0.123, 0.4739], ["P", "4e", 0.1103, 0.0478, 0.6991], ["P", "4e", 0.3996, 0.703, 0.1964], ["O", "4e", 0.0897, 0.5076, 0.8105], ["O", "4e", 0.1265, 0.165, 0.5812], ["O", "4e", 0.1926, 0.6358, 0.1792], ["O", "4e", 0.2343, 0.1106, 0.8586], ["O", "4e", 0.361, 0.6268, 0.6176], ["O", "4e", 0.4784, 0.5765, 0.1149], ["O", "4e", 0.49, 0.2078, 0.134]], "relaxed_in": "r²SCAN+U (U = 2.3 eV on Co)", "starting_structure": "a measured one from the Crystallography Open Database"}, "values": {"electron_mass_mₑ": "over 50", "electron_masses_by_direction_mₑ": {"along a": "over 50", "along b": "over 50", "normal to the ab plane": "over 50"}, "electron_density_of_states_mass_mₑ": 26, "effective_density_of_conduction_states_at_300_K_per_cm3": 3.3e+21, "conduction_bottom_at": "Γ", "distance_to_the_next_conduction_band_of_its_spin_eV": 0.01, "hole_mass_mₑ": 12, "hole_masses_by_direction_mₑ": {"along b": 10, "at 7° from [10−1]": 11, "at 7° from [101]": 16}, "hole_density_of_states_mass_mₑ": 7.5, "effective_density_of_valence_states_at_300_K_per_cm3": 5.1e+20, "valence_top_at": "zone-boundary point k = (0.5, 0, 0)", "distance_to_the_next_valence_band_of_its_spin_eV": 0.03}, "ground_state": {"method": "r²SCAN+U", "program": "dft", "energy_above_hull_meV_per_atom": 0, "magnetic_order": "antiferromagnetic"}, "notes_on_the_results": {"notes": ["Electrons, whose edge lies at Γ: 72 mₑ along a, 1200 along b and 7000 normal to the ab plane, with a harmonic mean of 200. Their density-of-states mass, with all bands and valleys, is 26.0 mₑ. At the edge's own wavevector, the next band of its spin lies 0.04 eV higher. Among the states within 0.1 eV of the edge, that vertical distance falls to about 0.01 eV."], "on_the_method": {"known_error": "We have no test on magnets or on bands as narrow as its electrons' and holes', whose masses depend strongly on the functional and the U, and whose real carriers often hop as small polarons."}}, "run_times": {"this_property": ["r²SCAN+U single point with band energies, 7 runs (44 atoms, 80 k-points, spin-polarised): from 62 s (bands at 1 k-point) to 3.0 min (bands at 160 k-points) on 16 vCPUs (AMD EPYC), summing to 17 min.", "BoltzTraP2, band interpolation and Boltzmann transport (44 atoms, 20 bands, 258 irreducible k-points): 6 s on 4 vCPUs (AMD EPYC).", "Together these used 4.4 vCPU-hours."]}}